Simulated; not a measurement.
{"formula": "ZnO", "space_group": "P4_2/mnm", "property": "refractive index and optical absorption", "method": {"name": "r²SCAN by independent particles, moved to HSE06's gap, without excitons, local fields, phonons or spin–orbit coupling", "program": "dft", "known_error": "In our tests on 54 crystals with direct gaps over 1.2 eV, it missed the refractive index measured below the gap by 3% on average, while Abbe numbers were about a quarter too high, and absorption near the edge was often only half the measured."}, "notes": ["The onsets share the error of HSE06's gap. In our tests on 31 oxides and halides of Zn, Cd, Ga, In, Ge, Sn or Sb, HSE06's gap was nearly always narrower than the measured one, by 0.55 eV on average.", "The remaining notes are on the crystal's structure and ground state.", "The gap of an oxide of Zn, Cd, In or tetravalent Sn in r²SCAN is often half the real one."], "caution": "Some of these results are doubtful; see the notes after them.", "values": {"refractive_index_at_long_wavelengths": 1.91, "electronic_permittivity": 3.64, "refractive_index_at_589_nm": 2.0, "refractive_index_at_589_nm_by_polarisation": {"across c": 1.98, "along c": 2.04}, "birefringence_at_long_wavelengths": 0.028, "birefringence_at_589_nm": 0.057, "abbe_number": null, "onset_of_direct_absorption_at_1_per_μm_eV": 2.57, "onset_above_band_gap_eV": 0.03, "onset_of_direct_absorption_at_10_per_μm_eV": 3.27, "direct_absorption_at_589_nm_per_μm": 0, "efficiency_of_an_ideal_solar_cell_0.5_μm_thick_by_direct_absorption_percent": 10.9}, "measured": ["Measured on ZnO (wurtzite, P63mc): electronic permittivity 3.75.", "Measured on ZnO (wurtzite, P63mc): electronic permittivity 3.7 (298 K).", "Measured on ZnO (P63mc): refractive index 2.02 (average, white pigment).", "Measured on ZnO (P63mc): refractive index 2.008 (in the basal plane, 298 K).", "Measured on ZnO (wurtzite, P63mc): refractive index 2.01 (single crystal, at 600 nm, along c).", "Measured on ZnO (wurtzite, P63mc): refractive index 2.029 (one of two listed values).", "Measured on ZnO (wurtzite, P63mc): refractive index 2 (single crystal, at 600 nm, in the basal plane).", "Measured on ZnO (P63mc): refractive index 2.029 (along c, 298 K).", "Measured on ZnO (zincite, P63mc): refractive index 2.013 (at 589 nm).", "Measured on ZnO (hexagonal, P63mc): size of the birefringence 0.016 (at 589 nm).", "Measured on ZnO (zincite, P63mc): size of the birefringence 0.016 (at 589 nm, natural crystal, 99.63% ZnO)."], "structure": {"cell": {"a": 5.513, "c": 3.249}, "sites": [["Zn", "4f", 0.1817, 0.1817, 0], ["O", "4g", 0.1826, 0.8174, 0]], "relaxed_in": "r²SCAN", "starting_structure": "a calculated one from the Open Quantum Materials Database"}, "ground_state": {"method": "r²SCAN", "program": "dft", "energy_above_hull_meV_per_atom": 33, "magnetic_order": "none"}, "notes_on_the_results": {"notes": ["Every transition is moved up by 1.33 eV, which makes the least direct gap 2.53 eV, as in HSE06. That is also its band gap.", "The transition across r²SCAN's least direct gap, at Γ, is allowed: its Kane energy 2|p|²/m is 1.62 eV, as a mean over polarisations (0.00 across c and 4.9 along c).", "Some polarisation reaches 1 per μm at 2.53 eV, and at 2.73 eV all of them do, a spread of 0.20 eV. By axis, it is first reached at 2.73 eV across c and 2.53 eV along c.", "Up to 10 eV, the mean ε₂, smoothed by 0.1 eV, has a peak of 2.7 at 8.6 eV.", "The mean index rises by 0.1646 from 656 to 486 nm, for an Abbe number of 6.1, which doesn't count, since the crystal absorbs at or near those wavelengths.", "Sunlight (AM1.5G) offers 5.8 mA/cm² above the band gap of 2.53 eV, of which a film 500 nm thick on a mirror, with no reflection at its front, absorbs 5.3. With only the radiative loss of a perfect absorber with that gap, a film's efficiency would be 10.9%. That is as uncertain as the absorption near the edge.", "The shift exceeds the gap that it corrects, so the strength of the absorption near the edge is uncertain.", "The remaining notes are on the crystal's structure and ground state.", "The crystal lies 33 meV per atom above another structure of this formula, a measured one (COD 2300450) in space group P6_3mc."]}, "run_times": {"this_property": ["HSE06 single point with band energies (8 atoms, 225 k-points, bands at 1 k-point): 10 s on 16 vCPUs (AMD EPYC).", "r²SCAN single point with independent-particle optics (8 atoms, 160 k-points, 80-point k-mesh for the optics, 59 bands, k·p interpolation between the k-points): 28 s on 4 vCPUs (AMD EPYC).", "r²SCAN single point with independent-particle optics (8 atoms, 160 k-points, 1 k-point for the optics, 11 empty bands): 6 s on 4 vCPUs (AMD EPYC).", "Together these used 4.9 vCPU-minutes."]}}